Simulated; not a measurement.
{"property": "hyperfine couplings of a paramagnetic defect, as ESR and ENDOR would see them", "host": "polar orthorhombic HfO₂", "formula": "HfO2", "defect": "an interstitial O", "symbol": "O_i", "charge": -1, "spin_S": "1/2", "method": "Every coupling is calculated by DFT, and not measured, in the plane-wave PAW program VASP 6.6.1 (a patched build), with the tensors as in Szász, Hornos, Marsman and Gali (Phys. Rev. B 88, 075202). Each is under its method's name: the screened hybrid HSE06; DD-PBE0, an unscreened hybrid with a share of 1/ε∞ = 0.212 of exact exchange (with ε∞ from r²SCAN in our DFT code); the meta-GGA r²SCAN; or the GGA PBEsol. With less exact exchange a trapped carrier tends to spread further. The cell has 144 sites, on r²SCAN's lattice from our DFT code, with the Γ point alone, a cutoff of 400 eV and the PAW files Hf_sv and O. The starting structure and the spin came from an earlier search over sites, shapes and spins, in r²SCAN and HSE06 in our DFT code. HSE06 relaxed it at that spin, aiming at forces under 0.05 eV/Å. Each method was then made self-consistent at that one structure and spin, from HSE06's orbitals. The contact term includes VASP's perturbative term for the core's polarisation at O, which VASP finds with a GGA's potential in every method. It leaves out the frozen core's polarisation at Hf. No quadrupole coupling is given for Hf, as the field gradient there depends too much on the PAW file or on spin–orbit coupling. The calculation is scalar-relativistic, with no spin–orbit coupling, and so has no g shift and no orbital term. It has no vibrations either. Nuclear spins, moments and abundances are from EasySpin's table, after Stone (IAEA INDC(NDS)-0658 and 0650).", "lab_check": "For nuclei other than transition-metal guests' own, the method passed its check against 73 measured couplings of 45 centres: HSE06's median error in a coupling's size was 7%, with 65 within 30%. DD-PBE0's was 7%, r²SCAN's 10% and PBEsol's 19%. HSE06's median error in 16 measured quadrupole couplings' sizes was 8%, and 58 of 71 centres had the point group of their source's model. Signs weren't checked, and many of the measured values were read from abstracts or from others' tables. Another 8 measured centres have no finished calculation.", "known_error": "In tests in HSE06 on a few centres, the largest coupling of the atom with the most spin changed by up to 7% in a cell twice as large (5 centres, in SiC, AlN, Si₃N₄ and HfO₂), by up to 3% with a higher cutoff and finer grids (9 centres), and by under 1% when relaxed further (10). In the first two of those tests, weaker couplings changed by up to 11% and 6%. All of those were at the Γ point. For five more centres in smaller cells of InGaZnO₄, In₂O₃ and ZnO, three of them at a mean-value point, the higher cutoff and finer grids changed none by over 4%. In narrower gaps the spin reaches further, and the errors are larger: for Se⁺ in Si, in PBEsol, 512 sites on a mesh changed the nearest Si's coupling by about 20%, and a weaker one by over a factor of two. Each PAW file was tested on a few small radicals or free ions, against all-electron X2C in PySCF in the same functional, with the coupling's operator by our own code. Each isotope below has VASP's error in a for the worst test with s-like spin, and for the worst with pure p or d spin, whose a comes from polarisation alone, where there was such a test. Those errors are percentages of the all-electron HSE06 value, and a positive one lies on the side away from zero. With p or d spin, much of r²SCAN's and PBEsol's difference from HSE06 in a is this error in the core's treatment, so b and the atoms' spins compare the functionals more fairly. The field gradients weren't tested in that way. Quadrupole couplings of B, Zn, Ga, Ge and In may be somewhat off. Searching 61 defects again, with three times the random moves, found a lower state at 7 of their 183 stable charges (4%).", "definitions": "Couplings are for H = S·A·I, with the state's whole spin S, and include the sign of the isotope's magnetic moment. The isotropic part a is the contact term. The axial part b is half of the dipolar principal value of largest size, so an axial tensor has a + 2b along its axis and a − b across it. At g = 2, 28.0 MHz splits a line by 1 mT. Vzz is the electric field gradient's principal value of largest size, and η is |Vxx − Vyy|/|Vzz|. In the methods other than HSE06, b and Vzz are from the principal values whose axes lie nearest to HSE06's. An atom's spin is the net spin, in electrons, of all the space that is nearer to it than to any other atom, so a vacancy's is shared among its neighbours. The parts by angular momentum are those within its PAW sphere, which misses much of a diffuse orbital and can take in some of a neighbour's. Places are in Å from the defect's middle. They and the axes are in the Cartesian frame of the primitive cell below. A small v is a vacancy.", "notes": ["In the search this charge was never the lowest, at any Fermi level in the gap, so it would be seen only out of equilibrium, as after light or irradiation.", "In the search for starts this host's cell held electrons even around isovalent Zr, so a weakly held electron may be partly the host's own."], "structure_in_HSE06": {"in_words": "One O lies between the sites, with 4 O at 2.00 to 2.53 Å and 3 Hf at 2.06 to 2.32 Å. Of the host's other atoms, these have drawn together: Hf–O from 3.25 to 2.42 Å. Of the host's other atoms, these have drawn apart: Hf–O from 2.14 to 2.88 Å.", "atoms_as_element_x_y_z_spin": ["O -0.08 0.44 0.89 0.37", "O 0.08 -0.44 -0.89 0.55", "Hf -0.81 -1.48 0.70 -0.01", "Hf 1.84 1.17 0.71 -0.01", "Hf -0.42 1.12 3.09 0.02", "O 1.47 0.28 2.71 0.02", "O -1.34 -0.65 2.65 0.01", "O 0.66 2.64 1.89 0.01", "O 0.78 2.37 -0.69 0.00", "O -2.04 2.13 1.85 0.00", "O -2.56 -0.55 -0.09 0.00", "O -1.84 2.09 -0.72 0.00"]}, "spin_on_all_atoms_by_element": {"HSE06": {"Hf": -0.01, "O": 1.01}, "DD-PBE0": {"Hf": -0.01, "O": 1.01}, "r²SCAN": {"Hf": -0.01, "O": 1.01}, "PBEsol": {"Hf": 0.01, "O": 0.99}}, "isotopes": {"¹⁷O": {"I": "5/2", "γ/2π_MHz/T": -5.774, "Q_barn": -0.0256, "natural_abundance_percent": 0.038, "tests_on_radicals": {"with s-like spin": {"all_electron_a_in_HSE06_MHz": -275, "VASP's_error_percent": {"HSE06": 3, "r²SCAN": 15, "PBEsol": 6}}, "with pure p spin": {"all_electron_a_in_HSE06_MHz": -58.8, "VASP's_error_percent": {"HSE06": 5, "r²SCAN": 69, "PBEsol": 19}}, "VASP's_error_in_b_in_HSE06_percent": 2}}, "¹⁷⁷Hf": {"I": "7/2", "γ/2π_MHz/T": 1.728, "Q_barn": 3.37, "natural_abundance_percent": 18.6, "tests_on_radicals": {"with pure d spin": "none", "with s-like spin": {"all_electron_a_in_HSE06_MHz": 511, "VASP's_error_percent": {"HSE06": 10, "r²SCAN": 10, "PBEsol": 12}}, "VASP's_error_in_b_in_HSE06_percent": -7}}}, "about_the_shells": "No symmetry was imposed on the runs. The approximate point group has those of the crystal's operations that keep the nearby atoms within 0.07 Å (0.2 Å in a flexible network, if its bonds match), and the main spins and their couplings within 15%, in HSE06 or on a mesh if one was run. Spins and tensors are averaged over it, since the supercell and its k-point often have less symmetry than the defect. Where they split like nuclei by more than that, the group found is too low. A shell is the nuclei of one element that lie about as far from the defect's middle and whose principal values match within about 5% of the largest, by symmetry or by chance. Its values are their mean, and its place, neighbours and axis are those of one of them. Only the defect's own atoms, those with the most spin and the most strongly coupled are given, and none that lies nearly as close to the defect's image in the next cell. The values are for one frozen structure, whose spin can be gathered on fewer atoms than ESR finds. A real centre that hops or tunnels between like distortions shows their average, and one on another of the host's sites may differ.", "approximate_point_group": "C1", "shells": [{"nucleus": "¹⁷O", "count": 1, "role": "the defect's own and the one with the most spin in HSE06", "place_Å": "0.08 -0.44 -0.89", "neighbours": "1 O at 2.00 Å and 4 Hf at 2.07 to 2.88 Å", "spin_on_each_atom": {"HSE06": 0.553, "DD-PBE0": 0.543, "r²SCAN": 0.522, "PBEsol": 0.475}, "spin_in_its_sphere_in_HSE06": {"s": 0.012, "p": 0.477}, "isotropic_a_MHz": {"HSE06": -64.3, "DD-PBE0": -60.2, "r²SCAN": -89.9, "PBEsol": -41.0}, "core's_part_of_a_in_HSE06_MHz": 78.4, "axial_b_MHz": {"HSE06": -90.9, "DD-PBE0": -89.5, "r²SCAN": -86.2, "PBEsol": -76.2}, "principal_values_in_HSE06_MHz": [-246, 27.2, 26.0], "axis_of_b_in_HSE06": "0.08 0.53 0.84", "quadrupole_coupling_eQVzz/h_MHz": {"HSE06": -8.32, "DD-PBE0": -8.15, "r²SCAN": -7.66, "PBEsol": -6.69}, "η_in_HSE06": 0.21}, {"nucleus": "¹⁷O", "count": 1, "role": "the defect's own", "place_Å": "-0.08 0.44 0.89", "from_the_nearest_atom_with_the_most_spin_Å": 2.0, "neighbours": "1 O at 2.00 Å and 3 Hf at 2.06 to 2.32 Å", "spin_on_each_atom": {"HSE06": 0.37, "DD-PBE0": 0.37, "r²SCAN": 0.367, "PBEsol": 0.357}, "spin_in_its_sphere_in_HSE06": {"s": 0.013, "p": 0.318}, "isotropic_a_MHz": {"HSE06": -86.5, "DD-PBE0": -82.4, "r²SCAN": -99.6, "PBEsol": -64.0}, "core's_part_of_a_in_HSE06_MHz": 51.9, "axial_b_MHz": {"HSE06": -61.0, "DD-PBE0": -60.9, "r²SCAN": -60.4, "PBEsol": -56.7}, "principal_values_in_HSE06_MHz": [-208, -25.7, -25.2], "axis_of_b_in_HSE06": "-0.07 0.25 0.96", "quadrupole_coupling_eQVzz/h_MHz": {"HSE06": -6.32, "DD-PBE0": -6.31, "r²SCAN": -6.11, "PBEsol": -5.91}, "η_in_HSE06": 0.48}, {"nucleus": "¹⁷⁷Hf", "count": 1, "place_Å": "-0.81 -1.48 0.70", "from_the_nearest_atom_with_the_most_spin_Å": 2.1, "neighbours": "8 O at 2.06 to 2.49 Å", "spin_on_each_atom": {"HSE06": -0.013, "DD-PBE0": -0.012, "r²SCAN": -0.011, "PBEsol": -0.008}, "spin_in_its_sphere_in_HSE06": {"s": -0.001, "p": -0.001, "d": -0.013}, "isotropic_a_MHz": {"HSE06": -25.5, "DD-PBE0": -24.4, "r²SCAN": -24.0, "PBEsol": -19.9}, "axial_b_MHz": {"HSE06": 0.89, "DD-PBE0": 0.89, "r²SCAN": 0.91, "PBEsol": 0.97}, "principal_values_in_HSE06_MHz": [-26.9, -25.8, -23.7], "axis_of_b_in_HSE06": "0.66 -0.56 -0.50"}, {"nucleus": "¹⁷⁷Hf", "count": 1, "place_Å": "-0.42 1.12 3.09", "from_the_nearest_atom_with_the_most_spin_Å": 4.31, "neighbours": "8 O at 2.05 to 2.32 Å", "spin_on_each_atom": {"HSE06": 0.018, "DD-PBE0": 0.018, "r²SCAN": 0.019, "PBEsol": 0.022}, "spin_in_its_sphere_in_HSE06": {"p": 0.002, "d": 0.015}, "isotropic_a_MHz": {"HSE06": 9.89, "DD-PBE0": 9.88, "r²SCAN": 8.98, "PBEsol": 8.46}, "axial_b_MHz": {"HSE06": 3.95, "DD-PBE0": 4.01, "r²SCAN": 3.9, "PBEsol": 4.14}, "principal_values_in_HSE06_MHz": [17.8, 5.99, 5.89], "axis_of_b_in_HSE06": "-0.08 0.25 0.97"}, {"nucleus": "¹⁷O", "count": 1, "place_Å": "-1.46 -0.46 -2.84", "from_the_nearest_atom_with_the_most_spin_Å": 2.48, "neighbours": "3 Hf at 2.05 to 2.14 Å", "spin_on_each_atom": {"HSE06": 0.028, "DD-PBE0": 0.029, "r²SCAN": 0.035, "PBEsol": 0.042}, "spin_in_its_sphere_in_HSE06": {"s": 0.001, "p": 0.025}, "isotropic_a_MHz": {"HSE06": -6.18, "DD-PBE0": -5.92, "r²SCAN": -7.74, "PBEsol": -4.68}, "core's_part_of_a_in_HSE06_MHz": 4.14, "axial_b_MHz": {"HSE06": -5.18, "DD-PBE0": -5.33, "r²SCAN": -6.23, "PBEsol": -6.92}, "principal_values_in_HSE06_MHz": [-16.5, -1.07, -0.95], "axis_of_b_in_HSE06": "0.68 -0.24 0.70", "quadrupole_coupling_eQVzz/h_MHz": {"HSE06": 2.03, "DD-PBE0": 1.98, "r²SCAN": 1.81, "PBEsol": 1.54}, "η_in_HSE06": 0.27}, {"nucleus": "¹⁷⁷Hf", "count": 1, "place_Å": "-0.48 1.17 -2.07", "from_the_nearest_atom_with_the_most_spin_Å": 2.07, "neighbours": "7 O at 2.05 to 2.21 Å", "spin_on_each_atom": {"HSE06": -0.009, "DD-PBE0": -0.008, "r²SCAN": -0.009, "PBEsol": -0.006}, "spin_in_its_sphere_in_HSE06": {"p": -0.001, "d": -0.009}, "isotropic_a_MHz": {"HSE06": -11.8, "DD-PBE0": -11.0, "r²SCAN": -11.1, "PBEsol": -7.72}, "axial_b_MHz": {"HSE06": -0.46, "DD-PBE0": -0.43, "r²SCAN": -0.43, "PBEsol": -0.34}, "principal_values_in_HSE06_MHz": [-12.7, -11.4, -11.3], "axis_of_b_in_HSE06": "0.10 -0.63 0.77"}, {"nucleus": "¹⁷O", "count": 1, "place_Å": "1.29 0.16 -2.84", "from_the_nearest_atom_with_the_most_spin_Å": 2.37, "neighbours": "3 Hf at 2.03 to 2.18 Å", "spin_on_each_atom": {"HSE06": 0.016, "DD-PBE0": 0.016, "r²SCAN": 0.018, "PBEsol": 0.022}, "spin_in_its_sphere_in_HSE06": {"s": 0.001, "p": 0.014}, "isotropic_a_MHz": {"HSE06": -3.96, "DD-PBE0": -3.84, "r²SCAN": -4.65, "PBEsol": -2.96}, "core's_part_of_a_in_HSE06_MHz": 2.29, "axial_b_MHz": {"HSE06": -3.12, "DD-PBE0": -3.18, "r²SCAN": -3.53, "PBEsol": -3.73}, "principal_values_in_HSE06_MHz": [-10.2, -0.92, -0.78], "axis_of_b_in_HSE06": "0.75 0.43 -0.50", "quadrupole_coupling_eQVzz/h_MHz": {"HSE06": 1.21, "DD-PBE0": 1.17, "r²SCAN": 1.09, "PBEsol": 0.97}, "η_in_HSE06": 0.61}, {"nucleus": "¹⁷O", "count": 1, "place_Å": "1.47 0.28 2.71", "from_the_nearest_atom_with_the_most_spin_Å": 3.93, "neighbours": "3 Hf at 2.01 to 2.22 Å", "spin_on_each_atom": {"HSE06": 0.016, "DD-PBE0": 0.017, "r²SCAN": 0.022, "PBEsol": 0.029}, "spin_in_its_sphere_in_HSE06": {"p": 0.014}, "isotropic_a_MHz": {"HSE06": -2.22, "DD-PBE0": -2.12, "r²SCAN": -3.44, "PBEsol": -1.54}, "core's_part_of_a_in_HSE06_MHz": 2.4, "axial_b_MHz": {"HSE06": -3.17, "DD-PBE0": -3.33, "r²SCAN": -4.01, "PBEsol": -4.95}, "principal_values_in_HSE06_MHz": [-8.56, 1.01, 0.9], "axis_of_b_in_HSE06": "0.55 0.01 0.84", "quadrupole_coupling_eQVzz/h_MHz": {"HSE06": 2.07, "DD-PBE0": 2.02, "r²SCAN": 1.89, "PBEsol": 1.69}, "η_in_HSE06": 0.26}], "agreement_between_methods": {"about": "Each is against HSE06. The overlap is 1 − Σ|s − s′|/Σ(|s| + |s′|) over all atoms, and is 1 where their spins are the same. The counts and the mean are over the shells above that have a principal value of 5 MHz or more in HSE06, and the mean is of the changes' sizes, in the principal value whose axis lies nearest to that of HSE06's largest. DD-PBE0 has nearly HSE06's share of exact exchange in this host, so their agreement is little test.", "DD-PBE0": {"overlap_of_the_atoms'_spins": 0.99, "shells_with_the_same_sign_of_a": "8 of 8", "same_strongest_shell": true, "mean_change_in_the_largest_principal_value_percent": 2}, "r²SCAN": {"overlap_of_the_atoms'_spins": 0.97, "shells_with_the_same_sign_of_a": "8 of 8", "same_strongest_shell": true, "mean_change_in_the_largest_principal_value_percent": 12}, "PBEsol": {"overlap_of_the_atoms'_spins": 0.91, "shells_with_the_same_sign_of_a": "8 of 8", "same_strongest_shell": true, "mean_change_in_the_largest_principal_value_percent": 18}}, "host_crystal": {"space_group": "Pca2_1", "primitive_cell_Å": ["0.0000 5.0301 0.0000", "0.0000 0.0000 5.0588", "5.2461 0.0000 0.0000"], "supercell_matrix": [[-2, 1, -1], [1, -2, -1], [-1, -2, 1]], "nearest_image_Å": 12.4}, "run_times": ["a rough start in PBEsol or PBEsol+U, an HSE06 relaxation, and the couplings in HSE06 and then in the three other methods, in VASP (145 atoms): 7,645 s on 16 vCPUs (AMD EPYC)."]}